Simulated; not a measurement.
{"formula": "Y2MgCu", "space_group": "Cmcm", "property": "Bader charges", "method": {"name": "r²SCAN, with Bader's analysis of the density", "program": "our DFT code", "known_error": "In our tests on over 100 crystals, our DFT code's and VASP's mean charges of an element differed by 0.01 e in the median, and by about 0.3 e at most, in perchlorates, where our DFT code's match a calculation with all the electrons."}, "notes": ["A Bader charge is not an oxidation state: in a salt it's usually smaller, and in an alloy it also counts how the atoms share the space.", "Our own script averages the atoms' charges, and gives any maximum of the density on a bond between two like atoms of a non-metal or metalloid to those atoms.", "Electrons between the atoms, as in an electride, count as an atom's unless the density has a maximum there."], "caution": "The crystal's structure or ground state is in some doubt; see the notes after the results.", "values": {"mean_charges_e": {"Y": 1.11, "Mg": 0.1, "Cu": -2.32}, "mean_basin_volumes_Å3": {"Y": 21.8, "Mg": 21.7, "Cu": 32.9}}, "structure": {"cell": {"a": 3.549, "b": 12.238, "c": 9.044}, "sites": [["Y", "8f", 0, 0.1339, 0.0608], ["Mg", "4c", 0, 0.43, 0.25], ["Cu", "4c", 0, 0.7603, 0.25]], "relaxed_in": "r²SCAN", "starting_structure": "a calculated one from the Alexandria database"}, "ground_state": {"method": "r²SCAN", "program": "our DFT code", "energy_above_hull_meV_per_atom": 80, "magnetic_order": "none"}, "notes_on_the_results": {"notes": ["The remaining notes are on the crystal's structure and ground state.", "Another structure of this formula, one from Alexandria in space group P4/mmm, lies 56 meV per atom below the crystal."]}, "run_times": {"this_property": ["Our DFT code, r²SCAN single point with Bader charges (8 atoms, 432 k-points): 44 s on 4 vCPUs (Intel Xeon)."]}}